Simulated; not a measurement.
{"material": "amorphous Zr₅₄Nb₄₆", "nominal_atomic_percent": {"Nb": 46.0, "Zr": 54.0}, "how_its_cells_were_made": "The learned potential PET-MAD-S 1.6 cooled 6 melts of about 100 atoms (starting temperature 2000 to 2200 K) at 16 to 150 K/ps, with its pressure corrected to DFT's, to 45% of their starting temperature, and then to 300 K in a few ps. VASP, in r²SCAN at one k-point, without spin, then relaxed each glass's atoms and volume at 0 K. So fast a quench leaves more disorder than a real glass has, and the composition may really crystallise or unmix.", "cell": "Number 6 of 6. One cell's values scatter about the glass's.", "atoms_in_the_cell": {"Nb": 46, "Zr": 54}, "structure": {"method": "A learned potential's quench, relaxed in r²SCAN by VASP.", "cubic_cell_side_angstrom": 12.799, "positions_angstrom": {"Nb": [[1.1, 5.31, 8.59], [0.46, 10.59, 3.88], [9.77, 3.38, 10.65], [6.03, 0.71, 12.04], [7.59, 6.57, 0.96], [3.62, 6.29, 6.63], [7.65, 6.92, 3.56], [2.11, 8.26, 12.09], [2.36, 2.7, 9.51], [12.6, 2.93, 10.06], [3.98, 0.21, 0.94], [0.52, 5.71, 5.89], [8.36, 1.15, 10.72], [11.61, 7.14, 7.98], [10.39, 6.67, 5.48], [7.14, 8.86, 12.15], [7.17, 10.2, 7.65], [12.4, 8.81, 5.92], [11.24, 9.67, 1.73], [12.15, 10.01, 8.63], [6.95, 11.01, 10.6], [6.25, 12.76, 3.71], [1.55, 8.03, 7.61], [0.18, 7.72, 10.23], [2.01, 10.09, 9.75], [10.75, 2.28, 2.71], [11.03, 1.31, 8.51], [6.0, 4.98, 7.38], [4.62, 10.61, 8.89], [6.96, 4.5, 9.78], [11.53, 12.59, 3.87], [11.07, 4.56, 4.2], [4.92, 7.15, 4.16], [8.27, 9.26, 1.89], [3.2, 7.71, 9.73], [3.82, 12.74, 10.58], [10.09, 4.84, 0.45], [0.23, 4.89, 2.21], [10.17, 6.87, 2.39], [8.39, 1.88, 4.11], [2.64, 3.32, 1.73], [5.23, 5.14, 1.81], [1.44, 0.07, 5.3], [8.29, 6.3, 11.18], [9.94, 8.0, 12.6], [8.33, 12.26, 5.97]], "Zr": [[6.44, 11.36, 1.08], [10.54, 1.73, 5.78], [1.56, 0.34, 2.3], [11.81, 12.42, 1.14], [11.3, 0.52, 11.32], [4.41, 9.94, 11.86], [1.93, 10.71, 6.8], [0.55, 2.62, 4.04], [1.62, 5.08, 11.65], [2.7, 6.54, 1.57], [8.27, 4.18, 2.56], [2.59, 5.06, 4.04], [4.0, 5.09, 9.5], [5.05, 6.48, 12.0], [11.65, 11.74, 6.52], [9.51, 8.82, 10.01], [3.73, 11.09, 3.41], [4.57, 8.88, 6.78], [8.96, 1.56, 0.65], [6.25, 7.85, 9.36], [5.16, 8.47, 1.69], [8.41, 2.45, 8.03], [5.04, 11.9, 6.01], [5.32, 2.33, 9.45], [7.19, 7.37, 6.18], [9.64, 9.3, 7.05], [9.53, 11.76, 9.04], [5.6, 4.33, 4.53], [1.81, 11.57, 12.28], [5.9, 2.19, 2.01], [6.59, 0.05, 8.56], [8.95, 12.01, 2.85], [8.47, 4.46, 5.73], [4.19, 3.25, 12.21], [7.14, 3.76, 12.46], [12.12, 10.12, 11.65], [3.26, 3.54, 6.72], [12.29, 2.97, 0.36], [3.65, 1.59, 4.18], [8.85, 6.15, 8.34], [0.77, 12.74, 9.27], [0.61, 2.29, 7.1], [12.53, 7.08, 0.39], [6.2, 1.96, 6.15], [1.62, 9.68, 1.64], [11.14, 4.25, 7.6], [3.34, 0.58, 7.73], [1.66, 1.56, 12.09], [9.99, 9.41, 4.23], [12.72, 7.43, 3.45], [11.25, 5.67, 10.6], [6.76, 9.88, 4.4], [2.44, 8.38, 4.6], [9.23, 11.17, 12.41]]}}, "density": {"method": "The volume that VASP's r²SCAN gave after the learned potential's quench.", "known_error": "Against 31 measured amorphous metals it was 3% high on average, and its root-mean-square error in a change was 9%.", "g_per_cm3": 7.29}, "resistivity": {"method": "Calculated by the Kubo–Greenwood formula, in r²SCAN without spin, by our plane-wave PAW DFT code, at 500 eV on a shifted 3×3×3 mesh. The formula's delta function is broadened to a half-width of 0.1 eV at 1/e of its height. The conductivity is averaged over the axes. The structure is VASP's relaxed one, with no thermal motion, so the temperature enters only by the Fermi function. Spin–orbit coupling, localisation beyond the cell, and a real sample's impurities, voids and surfaces are left out.", "known_error": "It narrowly missed our bar on 93 measured amorphous metals with under 40% of Mn, Fe and Co. It was about 10% low on average, and the root-mean-square error of the logarithm was 26% (32% among films), against 53% for one constant. By a split made afterwards, the 71 that are based on transition metals give 21% against 28%, with 83% of clearly different pairs in the right order, where our bar is 85%. All ten that measure over 300 µΩ cm came out at 0.4 to 0.7 of that. Only one of the 93 held nitrogen, and none was a boride or phosphide of an early transition metal.", "at_300_k_microohm_cm": 126.0, "at_other_broadenings_microohm_cm": {"0.05 eV": 125.0, "0.2 eV": 123.0, "0.4 eV": 119.0}, "notes_on_the_results": {"cautions": ["Among the checked alloys that were calculated at 100 to 200 µΩ cm, one constant did as well as this method (22%), so a small difference from another such alloy may not be real."]}}, "density_of_states": {"method": "Our sums over the same levels, in r²SCAN without spin, by our plane-wave PAW DFT code, each broadened by exp(−x²/s²) with s = 0.15 eV, and counting both spins.", "known_error": "It wasn't checked against measurements. A measured Sommerfeld coefficient is larger than the bare one, by the electrons' coupling to vibrations and spins.", "at_the_fermi_level_per_ev_and_atom": 1.1}, "run_times": ["r²SCAN ground state and Kubo–Greenwood sums in our DFT code (100 atoms): 409 s on 16 vCPUs (AMD EPYC)."]}